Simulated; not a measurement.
{"formula": "Fr6IBr5", "space_group": "C2/m", "property": "electric field gradients and quadrupole couplings", "method": {"name": "r²SCAN+rVV10", "program": "dft", "known_error": "In our tests on 74 crystals, 83 quadrupole couplings of various elements lay typically 10% from the measured ones, and within 25% four times in five, though small ones can be far off."}, "notes": ["The gradients are for atoms at rest. Vzz is the tensor's principal value of largest size. A coupling is the size of eQVzz/h, for the isotope's tabulated quadrupole moment Q (Stone, IAEA, INDC(NDS)-0833, 2021). A site's number counts its element's sites in the structure's order.", "Spin–orbit coupling is left out, which can move the gradients at and beside I. In our tests it moved some heavy elements' by next to nothing, and Bi's in Bi₂Se₃ by over half.", "We haven't compared a gradient at Fr1 and Fr2 with measurement, so the known error doesn't cover it.", "The remaining notes are on the crystal's structure and ground state.", "Nearly all the compounds of Fr from which the hull is built are copies of like elements' compounds, so a missing competing phase is likelier than usual.", "The gap of a halide in r²SCAN+rVV10 is typically 25 to 35% too narrow, by our tests.", "With spin–orbit coupling a gap in r²SCAN+rVV10 is usually too narrow, so it needn't be nearer the real one than the gap without."], "caution": "Some of these results are doubtful; see the notes after them.", "structure": {"cell": {"a": 9.111, "b": 15.795, "c": 9.123, "beta": 109.55}, "sites": [["Fr", "4i", 0.2609, 0, 0.7464], ["Fr", "8j", 0.2415, 0.3276, 0.7428], ["I", "2a", 0, 0, 0], ["Br", "2d", 0, 0.5, 0.5], ["Br", "4g", 0, 0.3317, 0], ["Br", "4h", 0, 0.1614, 0.5]], "relaxed_in": "r²SCAN+rVV10", "starting_structure": "a guess, made by putting other elements into another crystal's structure, with its cell estimated from like compounds, by learned potentials and a fit to DFT's volumes"}, "values": {"sites": {"Fr1": {"Vzz_1e21_V_per_m2": -2.42, "asymmetry": 0.89}, "Fr2": {"Vzz_1e21_V_per_m2": -2.43, "asymmetry": 0.65}, "I": {"Vzz_1e21_V_per_m2": -0.61, "asymmetry": 0.02, "isotope": "127I", "quadrupole_coupling_size_MHz": 10.2, "highest_NQR_line_MHz": 3.06}, "Br1": {"Vzz_1e21_V_per_m2": 1.1, "asymmetry": 0.92, "Vzz_axis": "along b", "isotope": "79Br", "quadrupole_coupling_size_MHz": 8.19, "highest_NQR_line_MHz": 4.64}, "Br2": {"Vzz_1e21_V_per_m2": 0.53, "asymmetry": 0.17, "Vzz_axis": "at 60° to its shortest bond (to Fr)", "isotope": "79Br", "quadrupole_coupling_size_MHz": 3.92, "highest_NQR_line_MHz": 1.97}, "Br3": {"Vzz_1e21_V_per_m2": 0.68, "asymmetry": 0.05, "Vzz_axis": "at 74° to its shortest bond (to Fr)", "isotope": "79Br", "quadrupole_coupling_size_MHz": 5.08, "highest_NQR_line_MHz": 2.54}}}, "ground_state": {"method": "r²SCAN+rVV10", "program": "dft", "energy_above_hull_meV_per_atom": 59, "magnetic_order": "none"}, "notes_on_the_results": {"notes": ["By Löwdin's projections, Br1's p orbital along the axis of Vzz holds 1.93 electrons, and the two across it 1.93 each on average; Br2's p orbital along the axis of Vzz holds 1.93 electrons, and the two across it 1.93 each on average; Br3's p orbital along the axis of Vzz holds 1.93 electrons, and the two across it 1.93 each on average. These counts move charge from anions to cations, so they compare only between sites with like neighbours, and to about 0.03 electron. In our tests an imbalance of under 0.2 electron followed the gradient poorly.", "Where the asymmetry is near 1, Vzz's sign and axis say little."]}, "run_times": {"this_property": ["r²SCAN+rVV10 single point with electric field gradients (12 atoms, 4×4×4 k-mesh): 21 s on 16 vCPUs (Intel Xeon).", "r²SCAN+rVV10 single point (12 atoms, 4×4×4 k-mesh): 34 s on 16 vCPUs (Intel Xeon).", "Together these used 15 vCPU-minutes."]}}